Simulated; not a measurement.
{"reaction": "Re(CF3)(CO)5 → Re(CF3)(CO)4 + CO", "what": "Loss of CO from pentacarbonyl(trifluoromethyl)rhenium as a neutral molecule, in the gas", "ligands": {"CF3": "trifluoromethyl", "CO": "carbonyl"}, "about": "Each species is calculated as one uncharged molecule in vacuum, in its lowest form found, whatever its form in a real solid, liquid or vapour. Molecules are chosen to fill series, and some have never been made.", "series": ["Loss of CO from Re(CO)5Z as a neutral molecule, in the gas"], "method": {"program": "The DFT code, in Gaussian basis sets, with all electrons and scalar relativity (X2C).", "structures": "Shapes, conformers and spins were searched with the learned potential OrbMol-v2. The lowest few of each spin were then relaxed in PBE0-D3(BJ), which also gave the harmonic vibrations. That used x2c-TZVPPall on C and H, and the energies' basis on other atoms.", "energies": "Single points on those structures, each with a search for lower electronic states, in x2c-TZVPPall (quadruple zeta from K on) with added diffuse functions, and with no counterpoise correction. Open shells are unrestricted, and so is a singlet where that lowers it. Each species has the spin that is lowest in ωB97M-V, which is the main method. ωB97M(2) is a double hybrid. Its second-order term can fail badly for a partly filled d shell, above all in the first row.", "CCSD(T)": "On restricted Hartree–Fock orbitals, in x2c-TZVPPall, plus MP2's change on going to x2c-QZVPPall with added diffuse functions. Hf to Hg instead have cc-pwCVTZ-PP and cc-pwCVQZ-PP, with core potentials. The valence is correlated, with any shells just under it, and the rest is frozen. It isn't extrapolated to a complete basis.", "thermal_terms": "An ideal gas at 1 bar, of rigid rotors with PBE0-D3(BJ)'s unscaled harmonic vibrations. The entropy of modes under about 100 cm⁻¹ is damped by Grimme's formula. Only one conformer counts, so entropies and free energies of floppy molecules are rough. All the methods share these terms, and the spin–orbit shift.", "charges_and_bond_orders": "Intrinsic charges and spin populations come from the DFT code's own form of intrinsic atomic orbitals, and bond orders are Wiberg–Mayer indices in similar orbitals.", "spin_orbit_coupling": "Its shift is that of self-consistent two-component PBE0, in a triple-zeta basis with spin–orbit core potentials on heavy atoms. A light degenerate radical has its first-order lowering instead, and a free F, Cl or Br atom has its hydride's shift plus that lowering (an atom's from the DFT code's built-in PBE atom)."}, "check_against_measurements": "This reaction counts as unchecked, as the check had too few cases like it. On 25 measured binding enthalpies of neutral ligands (mostly CO on transition metals, and amines and ethers on group 13), ωB97M-V is off by a mean of 13 kJ/mol (12%), and misses the marks that were set beforehand.", "check_of_the_search": "Of 139 random reactions that were searched again, with 2.5 times the effort and other random starts, 0 of 263 species and 2 of 32 saddles came out over 4 kJ/mol lower. The largest fall in a barrier was 41 kJ/mol (13%). The reaction enthalpies moved by a mean of 0.1 kJ/mol (0.04%). That leaves out 1 whose repeat hadn't ended.", "products_less_reactants": {"enthalpy_at_298_K_kJ_per_mol": {"ωB97M-V": 165.6, "PBE0-D3(BJ)": 178.1, "r²SCAN-D4": 176.2, "ωB97M(2)": 176.1, "CCSD(T)": 167.6}, "agreement": "The 5 values agree on its sign. They span 12 kJ/mol, or 8% of ωB97M-V's.", "its_parts_kJ_per_mol": {"ωB97M-V electronic energy": 173.5, "spin–orbit shift": -1.2, "PBE0-D3(BJ) zero-point energy": -8.7, "heating to 298 K": 1.9}, "PBE0-D3(BJ)_entropy_at_298_K_J_per_mol_K": 155, "ωB97M-V_Gibbs_energy_at_1_bar_kJ_per_mol": {"298 K": 119, "500 K": 86, "700 K": 54}, "D3(BJ)_dispersion's_part_of_PBE0's_value_kJ_per_mol": 7.1}, "the_broken_bond_in_PBE0-D3(BJ)": {"ligand": "CO", "distances_Å": {"Re–C": 1.999}, "bond_order": 0.8, "relaxed_force_constant_N_per_m": 255, "ligand's_intrinsic_charge_e": 0.02, "ligand's_Bader_charge_e": -0.15, "electronic_energy_to_part_the_unrelaxed_fragments_kJ_per_mol": 228, "their_relaxation_afterwards_kJ_per_mol": {"the rest": -42, "the ligand": 0}}, "repeat_with_ωB97M-V's_structures": {"reaction": {"enthalpy_at_298_K_kJ_per_mol": {"ωB97M-V": 165.1, "PBE0-D3(BJ)": 178.8, "r²SCAN-D4": 175.0, "ωB97M(2)": 175.2}, "change_from_the_first_kJ_per_mol": {"ωB97M-V electronic energy": -0.1, "zero-point energy": -0.7}}}, "ceilings_on_the_rate": {"method": "A rough ceiling, as no path was searched: the equilibrium constant, times the rate at which the two products would rejoin if every collision of hard spheres 5 Å across did so, and at most kT/h. A barrier to rejoining, a change of spin or the need to line up makes the real rate lower, perhaps by powers of ten. It's the forward rate alone, in the high-pressure limit, so a small molecule at a reactor's pressure can be far slower, and a surface far faster. The rates aren't checked against measurements, and an error of 10 kJ/mol changes one 8-fold at 300 °C. The methods share their entropies, whose error can be tenfold too, and isn't in the spread.", "200 °C": {"log10_of_the_rate_per_s": {"ωB97M-V": -0.1, "PBE0-D3(BJ)": -1.5, "r²SCAN-D4": -1.3, "ωB97M(2)": -1.3, "CCSD(T)": -0.4}, "spread_across_methods_in_powers_of_ten": 1.4, "in_ωB97M-V": {"set_by": "the products' parting", "ΔH_kJ_per_mol": 164, "log10_of_the_prefactor_of_exp(−ΔH/RT)_per_s": 18.0}}, "300 °C": {"log10_of_the_rate_per_s": {"ωB97M-V": 3.1, "PBE0-D3(BJ)": 1.9, "r²SCAN-D4": 2.1, "ωB97M(2)": 2.1, "CCSD(T)": 2.9}, "spread_across_methods_in_powers_of_ten": 1.1, "in_ωB97M-V": {"set_by": "the products' parting", "ΔH_kJ_per_mol": 164, "log10_of_the_prefactor_of_exp(−ΔH/RT)_per_s": 18.0}}, "400 °C": {"log10_of_the_rate_per_s": {"ωB97M-V": 5.3, "PBE0-D3(BJ)": 4.3, "r²SCAN-D4": 4.5, "ωB97M(2)": 4.5, "CCSD(T)": 5.1}, "spread_across_methods_in_powers_of_ten": 1.0, "in_ωB97M-V": {"set_by": "the products' parting", "ΔH_kJ_per_mol": 162, "log10_of_the_prefactor_of_exp(−ΔH/RT)_per_s": 17.9}}}, "species": [{"species": "Re(CF3)(CO)5", "name": "pentacarbonyl(trifluoromethyl)rhenium", "formula": "C6F3O5Re", "spin": "singlet", "spins_tried": ["singlet", "triplet", "quintet"], "starts_relaxed": {"by the learned potential": 28, "by DFT, until clearly higher": 4}, "in_PBE0-D3(BJ)": {"bonds_to_the_centre": [{"ligand": "CF3", "count": 1, "distances_Å": {"Re–C": 2.22}, "bond_order": 0.52, "relaxed_force_constant_N_per_m": 181, "ligand's_intrinsic_charge_e": -0.45}, {"ligand": "CO", "count": 4, "distances_Å": {"Re–C": 1.999}, "bond_order": 0.8, "relaxed_force_constant_N_per_m": 255, "ligand's_intrinsic_charge_e": 0.02}, {"ligand": "CO", "count": 1, "distances_Å": {"Re–C": 1.978}, "bond_order": 0.89, "relaxed_force_constant_N_per_m": 292, "ligand's_intrinsic_charge_e": -0.07}], "angles_degrees": {"C–Re–C": [86, 87, 88, 89, 90, 92, 93, 175, 179]}, "centre's_charge_e": {"intrinsic": 0.43, "Bader": 1.35}, "dipole_moment_D": 3.26, "highest_filled_level_eV": -8.22, "orbital_gap_eV": 5.89, "zero_point_energy_kJ_per_mol": 148.1, "entropy_at_298_K_J_per_mol_K": 529, "strongest_harmonic_infrared_bands_[cm⁻¹,km/mol]": [[401, 129], [1064, 423], [1107, 412], [2112, 911], [2137, 3465]], "atoms_Å": "Re 0.000 0.000 0.000; F -0.217 0.514 2.979; C 0.270 1.151 1.879; F 1.560 1.439 2.190; F -0.362 2.356 1.875; C -0.168 1.751 -0.950; O -0.256 2.747 -1.479; C -1.952 0.039 0.429; O -3.054 0.071 0.685; C 1.979 0.058 -0.275; O 3.100 0.096 -0.422; C -0.283 -1.029 -1.665; O -0.453 -1.623 -2.622; C 0.214 -1.659 1.095; O 0.342 -2.591 1.723"}}, {"species": "Re(CF3)(CO)4", "name": "tetracarbonyl(trifluoromethyl)rhenium", "formula": "C5F3O4Re", "spin": "singlet", "spins_tried": ["singlet", "triplet", "quintet"], "starts_relaxed": {"by the learned potential": 28, "by DFT, until clearly higher": 6}, "in_PBE0-D3(BJ)": {"bonds_to_the_centre": [{"ligand": "CF3", "count": 1, "distances_Å": {"Re–C": 2.127}, "bond_order": 0.53, "relaxed_force_constant_N_per_m": 251, "ligand's_intrinsic_charge_e": -0.43}, {"ligand": "CO", "count": 2, "distances_Å": {"Re–C": 1.995}, "bond_order": 0.82, "relaxed_force_constant_N_per_m": 247, "ligand's_intrinsic_charge_e": 0.01}, {"ligand": "CO", "count": 1, "distances_Å": {"Re–C": 1.886}, "bond_order": 1.25, "relaxed_force_constant_N_per_m": 423, "ligand's_intrinsic_charge_e": -0.04}, {"ligand": "CO", "count": 1, "distances_Å": {"Re–C": 1.963}, "bond_order": 0.93, "relaxed_force_constant_N_per_m": 299, "ligand's_intrinsic_charge_e": -0.07}], "angles_degrees": {"C–Re–C": [88, 89, 90, 92, 116, 154, 176]}, "centre's_charge_e": {"intrinsic": 0.52, "Bader": 1.37}, "dipole_moment_D": 1.23, "highest_filled_level_eV": -7.77, "orbital_gap_eV": 4.66, "zero_point_energy_kJ_per_mol": 126.0, "entropy_at_298_K_J_per_mol_K": 487, "strongest_harmonic_infrared_bands_[cm⁻¹,km/mol]": [[1165, 199], [1218, 469], [2075, 1140], [2113, 646], [2123, 1850]], "atoms_Å": "Re 0.000 0.000 0.000; F -0.168 -0.340 2.321; C -0.364 -1.511 1.452; F -1.559 -1.986 1.788; F 0.526 -2.402 1.878; C -1.965 0.322 -0.118; O -3.079 0.487 -0.243; C -0.031 -0.557 -1.801; O -0.056 -0.926 -2.886; C 0.391 1.835 -0.576; O 0.619 2.918 -0.850; C 1.941 -0.457 0.052; O 3.040 -0.732 0.023"}}, {"species": "CO", "name": "carbon monoxide", "formula": "CO", "smiles": "[C-]#[O+]", "spin": "singlet"}], "run_times": ["search over shapes, conformers and spins, with the learned potential OrbMol-v2, 3 runs (2 to 15 atoms): 11 to 100 s each on 4 vCPUs (AMD EPYC, Intel Xeon).", "PBE0-D3(BJ) relaxations and vibrations, in the DFT code, 2 runs (13 to 15 atoms): 1,926 to 3,886 s each on 8 vCPUs (AMD EPYC).", "single points in four functionals, with PBE0's charges and bond orders, in the DFT code, 4 runs (13 to 15 atoms): 197 to 272 s each on 8 vCPUs (AMD EPYC).", "PBE0-D3(BJ) relaxations and vibrations, in the DFT code (2 atoms): 6 s on 4 vCPUs (AMD EPYC).", "single points in four functionals, with PBE0's charges and bond orders, in the DFT code, 2 runs (2 atoms): 9 to 10 s each on 4 vCPUs (AMD EPYC).", "PBE0 single points without and with spin–orbit coupling, in the DFT code, 2 runs (13 to 15 atoms): 25 to 30 s each on 8 vCPUs (AMD EPYC).", "CCSD(T) in a triple-zeta basis, and MP2 in a quadruple-zeta one, in the DFT code, 2 runs (13 to 15 atoms): 31 to 43 s each on one H200.", "PBE0 single points without and with spin–orbit coupling, in the DFT code (2 atoms): 3 s on 4 vCPUs (AMD EPYC).", "CCSD(T) in a triple-zeta basis, and MP2 in a quadruple-zeta one, in the DFT code (2 atoms): 3 s on 4 vCPUs (AMD EPYC).", "PBE0-D3(BJ) single points of the two unrelaxed fragments, in the DFT code (13 atoms): 58 s on 8 vCPUs (Intel Xeon).", "ωB97M-V relaxation and vibrations, in the DFT code, 2 runs (13 to 15 atoms): 619 to 1,236 s each on 16 vCPUs (AMD EPYC, Intel Xeon).", "ωB97M-V relaxation and vibrations, in the DFT code (2 atoms): 14 s on 4 vCPUs (AMD EPYC)."]}